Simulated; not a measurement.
{"formula": "ZnS", "space_group": "P6_3mc", "property": "point defect", "of": {"defect": "Zn vacancy"}, "method": {"name": "r²SCAN supercell at one k-point, searched from several starting structures in PBEsol, corrected for its size, and set against HSE06's band edges, with the energies of the states that are stable or nearly so from a larger supercell of 96 atoms", "program": "VASP 6.6.1, with our DFT code for the band edges and the permittivity, and pydefect 0.10.1 for the correction", "known_error": "This sort of defect wasn't checked systematically, but donors' levels deeper than 0.1 eV were 0.4 eV from measured ones on average, and anion vacancies' 0.6 eV, and localised holes were up to 0.8 eV too deep; formation energies were 0.5 eV off for Schottky and Frenkel pairs, nearly all in halides, and a like calculation of neutral oxygen vacancies was 0.8 eV off; those tests had no larger supercell."}, "notes": ["Charges from +4 to −2 were calculated, in a supercell of 48 atoms whose images lie 9.8 Å apart. There, at one mean-value k-point, away from Γ, VASP relaxed 42 defect structures with PBEsol, and then, with r²SCAN, the best at each charge that the defect held. A relaxation stops, often at its first step in the second functional, once it is predicted to gain under 4 meV more in the first or 8 meV in the second, and that gain is counted. One that runs out of steps may have up to 50 meV left. The size correction (after Kumagai and Oba) uses a static permittivity of 8.2 to 8.8 by axis.", "At a charge of 0 or above, the vacancy's holes can bond the anions around it in many ways. So further starting structures brought those anions together, or moved one towards the empty site. The most promising new structures, if any, were also relaxed in r²SCAN, and count where it finds them clearly lower. A still lower one isn't ruled out.", "The remaining notes are on the crystal's structure and ground state.", "The gap in r²SCAN is typically 20 to 30% too narrow, by our tests."], "caution": "Some of these results are doubtful; see the notes after them.", "values": {"host_band_gap_eV": 3.44, "stable_charges": [2, -1, -2], "further_charges_may_be_stable": true, "transition_levels": [{"charges": "+2/-1", "above_valence_band_eV": null, "below_conduction_band_eV": null}, {"charges": "-1/-2", "above_valence_band_eV": 1.22, "below_conduction_band_eV": 2.22, "kind": "hole localised at the defect"}], "formation_energy_with_fermi_level_at_valence_band_top_eV": {"+4": 2.34, "+2": 1.74, "0": 2.78, "-1": 3.3, "-2": 4.52}, "formation_energy_with_fermi_level_in_mid_gap_eV": 1.08, "growth_for_these_energies": {"favours_the_defect": "most", "chemical_potentials_from_elements_at_0_K_eV": {"Zn": -1.96}, "in_equilibrium_with": ["elemental S"]}, "opposite_growth": {"chemical_potentials_from_elements_at_0_K_eV": {"Zn": 0.0}, "in_equilibrium_with": ["elemental Zn"], "adds_to_formation_energy_eV": 1.96}, "unpaired_electrons": {"+2": 0, "-1": 1, "-2": 0}}, "structure": {"cell": {"a": 3.806, "c": 6.245}, "sites": [["Zn", "2b", "1/3", "2/3", 0], ["S", "2b", "1/3", "2/3", 0.3743]], "relaxed_in": "r²SCAN", "starting_structure": "a measured one from the Crystallography Open Database"}, "ground_state": {"method": "r²SCAN", "program": "our DFT code", "energy_above_hull_meV_per_atom": 0, "magnetic_order": "none"}, "notes_on_the_results": {"notes": ["Aligned by the mean electrostatic potential, HSE06's valence-band top lies 0.46 eV below r²SCAN's, and its conduction-band bottom 0.20 eV above r²SCAN's, whose gap is 2.78 eV with the supercell's settings. Unless it is said below, a deep level stays put while those edges move, so its depth changes by that edge's shift.", "With r²SCAN, VASP also relaxed the states that are stable or nearly so in a larger supercell, of 96 atoms whose images lie 12.5 Å apart, and corrected them likewise. That changed their energies by +0.05 eV at +2, +0.08 eV at 0, −0.04 eV at −1 with the hole trapped and +0.03 eV at −2. The results include those changes, while the structures, the relaxation that follows a capture and any other state's energy are the first cell's. Counting from the valence-band top, the first cell alone gave (+2/0) at 0.51 eV; (0/−1) unsettled at 0.64 eV; (−1/−2) at 1.15 eV.", "The level (+2/−1) isn't settled, since if the localised hole comes out too deep, it comes out too near the valence band. The crossing (+2/−2) doesn't depend on that, and lies 0.69 eV above the valence-band top. At the level (−1/−2) the hole is localised on a single S (one with 3 Zn neighbours). Its energy is taken from the orbital that it empties, in the distorted cell with that orbital filled, since r²SCAN would spread it out, and moves with the valence-band top from r²SCAN to HSE06.", "At a charge of −2, its 4 nearest S (at first 2.33 Å away) move about 0.05 Å inwards. At a charge of +2, one S atom nearby moves 2.1 Å, into the empty site, and then has 2 S at 2.09 Å. At a charge of −1 the defect has the localised hole. 59% of its orbital is on one S. The S's 3 bonds to Zn, of 2.27 Å, lengthen by 0.07 Å. The S moves 0.23 Å relative to those neighbours.", "At a charge of 0 it or the atoms near it can rearrange, but the best such structure that was found misses being stable by 0.00 eV where it comes nearest: its 4 nearest S (at first 2.33 Å away) move by up to 0.5 Å inwards, and two S have formed a bond of 2.12 Å.", "The following capture's numbers are only for information, and aren't settled, since the carrier is loosely trapped, and in GaN such a one's emission came out 0.8 eV too low. At a charge of −1 the defect can capture an electron from the conduction-band bottom, which frees 2.22 eV. The atoms then move, by 2.7 amu^½ Å in mass-weighted distance, and give 0.35 eV to phonons, so the emission peaks at 1.87 eV. Of that relaxation, 0.10 eV is the correction for the cell's size, mostly for the ions' polarisation beyond it. The motion and its forces are only those within the cell. By the forces that set off that motion, the phonons' mean energy is 25 meV, and so the Huang–Rhys factor is 14. That makes the band 0.22 eV wide at half its height in the cold, and 0.33 eV at 300 K. The two states' parabolas cross 2.5 eV up, which is the classical barrier to capture without light. Any error in HSE06's gap passes into these energies.", "These numbers aren't settled, and are only for information. Counted from the valence-band top, the runs put the level (+2/−1) at 0.52 eV.", "With the Fermi level less than 1.18 eV below the conduction-band bottom its energy is below zero, so it would form until it had pushed the Fermi level back.", "The size correction reaches 2.5 eV in the first supercell, so the energy at a charge of +4 is less sure. In GaN, two holes that spread as far over their neighbours as this one still came out about 0.2 eV too deep in the larger supercell. Only the nearest neighbours are listed, so longer bonds may be left out. HSE06 often makes so wide a gap too narrow, by a few tenths of an eV or, in the widest, by over 2 eV, so levels may lie further from one edge or both than is given, and one just inside the true gap may be missed. The edges' error also passes into the formation energies of charged states, and of those with a shallow or localised carrier.", "Another form of this crystal is 3 meV per atom lower, so this one may be unstable to a distortion that this supercell can't hold."]}, "run_times": {"this_property": ["Our DFT code, r²SCAN single point (4 atoms, 144 k-points): 4 s on 4 vCPUs (Intel Xeon 6975P-C).", "Our DFT code, HSE06 single point (4 atoms, 144 k-points): 5 s on 16 vCPUs (AMD EPYC).", "Our DFT code, r²SCAN single point with band energies (4 atoms, 320 k-points, bands at 4 k-points): 2 s on 4 vCPUs (AMD EPYC 9R45).", "Our DFT code, r²SCAN DFPT Γ-point phonons, permittivity and Born charges with their ground state (4 atoms, 245 k-points, further k-points of its own for the field's response): 39 s on 4 vCPUs (Intel Xeon Platinum 8488C).", "pydefect, finite-size charge corrections, 50 runs: 1 to 3 s each on 4 vCPUs, summing to 1.9 min.", "Its runs, timed or not, include those on the perfect crystal, and any on an element, but not those behind its hull of competing phases."]}}